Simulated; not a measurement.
{"formula": "MgCdS2", "space_group": "Pmn2_1", "property": "relaxed structure and formation energy", "method": {"name": "r²SCAN", "program": "dft", "known_error": "On compounds other than oxides and halides in our tests, it missed measured formation enthalpies by 0.06 eV per atom and volumes by 1.6% on average. Its competing phases and elements may have used any of our builds. Put on one zero, their energies agreed within 0.13 meV per atom in nine of ten, but about one magnetic run in fifty ended in another state."}, "notes": ["A learned potential took the relaxation's first steps, and DFT finished it. No distortion of lower symmetry was looked for, except any that an order of spins or orbitals brings, so the crystal may be unstable against one.", "The hull is built from a list of measured and predicted phases of these elements, in the same method. Most of those were relaxed by a learned potential and then loosely by DFT, which in a few left the potential's cell as it was.", "A label such as S1 counts that element's sites, in the structure's order.", "The formation energy is relative to hcp Mg, hcp Cd and orthorhombic S₈.", "The gap in r²SCAN is typically 20 to 30% too narrow, by our tests."], "values": {"formation_energy_eV_per_atom": -1.154, "energy_above_hull_meV_per_atom": 89, "cohesive_energy_eV_per_atom": 3.33, "band_gap_eV": 2.27, "gap_is_direct": false, "least_direct_gap_eV": 2.34, "density_g_per_cm3": 3.79, "volume_Å3_per_atom": 22.03, "magnetic_order": "none", "dimensions_of_bonding": 3, "is_polar": true, "nearest_neighbours_Å": {"Mg–S": 2.44, "Cd–S": 2.47}, "neighbours": {"Mg": "5 S (1 at 2.44, 2 at 2.50 and 2 at 2.71 Å) [MgS₅ square pyramid]", "Cd": "4 S (1 at 2.47, 1 at 2.52 and 2 at 2.63 Å) [CdS₄ tetrahedron, angles 90 to 122°]", "S1": "3 Cd (1 at 2.52 and 2 at 2.63 Å) and 2 Mg at 2.71 Å", "S2": "3 Mg (1 at 2.44 and 2 at 2.50 Å) and 1 Cd at 2.47 Å"}, "shortest_distances_of_other_pairs_Å": {"Mg–Cd": 3.38, "Mg–Mg": 3.72, "Cd–Cd": 3.72}, "lowest_mixture_of_other_formulas": [{"formula": "CdS", "space_group": "P6_3mc", "share_of_atoms": 0.5, "formation_energy_eV_per_atom": -0.81, "structure_is_from": "the Materials Project"}, {"formula": "MgS", "space_group": "Fm-3m", "share_of_atoms": 0.5, "formation_energy_eV_per_atom": -1.677, "structure_is_from": "the Materials Project"}], "energy_above_that_mixture_meV_per_atom": 89}, "structure": {"cell": {"a": 3.721, "b": 7.253, "c": 6.53}, "sites": [["Mg", "2a", 0, 0.154, 0], ["Cd", "2a", 0, 0.618, 0.0509], ["S", "2a", 0, 0.6169, 0.6643], ["S", "2a", 0, 0.9059, 0.253]], "relaxed_in": "r²SCAN", "before_relaxation": {"source": "a calculated one from the Alexandria database", "space_group": "Pmn2_1", "cell": {"a": 3.746, "b": 7.308, "c": 6.576}, "sites": [["Mg", "2a", 0, 0.152, 0], ["Cd", "2a", 0, 0.6148, 0.0517], ["S", "2a", 0, 0.6206, 0.6649], ["S", "2a", 0, 0.9041, 0.2529]]}}, "notes_on_the_results": {"notes": ["Through its 5 S, Mg shares edges with 2 Mg and 1 Cd, and corners with 4 Mg (Mg–S–Mg 124°) and 7 Cd. Through its 4 S, Cd shares an edge with 1 Mg, and corners with 7 Mg and 6 Cd (Cd–S–Cd 90 to 106°).", "Another structure of this formula, one built by analogy in space group P-4m2, lies 71 meV per atom below the crystal. That structure has a formation energy of −1.226 eV per atom and 23.9 Å³ per atom, and is listed with 4 atoms in its primitive cell. On its own mesh of k-points, that structure's gap is 2.6 eV in r²SCAN.", "No moments survive from a start with parallel spins.", "The band gap is indirect, from the zone-boundary point k = (0, 0.5, 0) to Γ. The least direct gap lies at Γ. Here k is in the reciprocal axes of the conventional cell."]}, "run_times": {"relaxation_and_ground_state": ["The learned potential PET-MAD, first guess at the structure, which DFT may not use (8 atoms): 10 s on 4 vCPUs (Intel Xeon).", "r²SCAN single point, 2 runs (8 atoms): 13 s (54 k-points, spin-polarised) and 18 s (224 k-points) on 4 vCPUs (Intel Xeon).", "r²SCAN relaxation (8 atoms, 54 k-points, 4 steps): 14 s on 4 vCPUs (Intel Xeon).", "r²SCAN single point with band energies, 2 runs (8 atoms, 54 k-points): 13 s (bands at 8 k-points) and 19 s (bands at 87 k-points) on 4 vCPUs (Intel Xeon).", "Together these used 5.8 vCPU-minutes."]}}